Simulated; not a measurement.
{"film": "amorphous In–Ga oxide (In:Ga = 1:5)", "defect": "one added H", "series": "Added H atoms in amorphous In–Ga oxide (In:Ga = 1:5), from site to site", "method": "Plane-wave PAW DFT in our DFT code, at the one k-point (¼, ¼, ¼) and at the film's own fixed lattice. r²SCAN found the structures, with the middle of a smooth cutoff at 330 eV in the searches and then at 540 eV. HSE06, DD-PBE0 and HISS are single points at those structures, at 510 eV. DD-PBE0 has 1/ε∞ = 0.298 of exact exchange, by the film's calculated ε∞, and HISS is a double range-separated hybrid. An even number of electrons was relaxed without spin, and then tested for a lower magnetic state in r²SCAN, but in the hybrids only at saddles with a narrow gap. \"HSE06, relaxed\" is no single point, but has each structure converged again in HSE06. At each charge DFT relaxed starting structures about the site, and for a full shell that stayed there a learned potential proposed more. The lowest form at the site was taken, which needn't be the lowest in the cell. Where hops were searched, it then settled, step by step, into any lower minimum that it reaches with its electrons kept, either over less than 0.2 eV or, if that minimum is no hop away, by a way no higher than its lowest hop. Values are for the settled form unless they say otherwise. H was searched throughout one sphere, of radius 3.5 Å about an O, so its forms lie at different places. At +1 it's a hydroxyl. At −1 it was searched as H⁻ on metal, and separately as a hydroxyl beside two electrons that metals trap within 4.2 Å of the H, and a level takes the lower of those in each method unless it says otherwise. That second search mostly began by drawing two metals together as the O between them made way. It had no learned potential, hops or settling, so how fast its form arises is unknown, and charge 0 wasn't started from it. A hop moves an O or H by over 1.5 Å to another site, or changes what an H is bonded to. It keeps any trapped electrons at every minimum and saddle on its way, and in r²SCAN has a barrier back of at least 0.15 eV. Its barrier is r²SCAN's highest saddle over the start, with no zero-point energy or correction for images. Where it has several, those within 0.1 eV of that one were tested too, and some lower ones, as where its prefactor is large. Its rate adds the waiting time over any of them that lengthens the wait by a quarter or more in some method. An untested one may still be the slowest. A rate is along that one way, and counts no time in any minimum but the start. A hop's end may fall further. A single hop may be undone, so these aren't the activation energies of diffusion. Climbing-image nudged elastic bands (NEBs) ran towards the likeliest neighbouring minima. A saddle was sought at each hump, and any that converged was relaxed down both sides, until saddles, or NEBs with no hump, joined the two ends, or a few rounds had run. The lowest hops found are given, with each sort of end in turn. Rates are from harmonic transition-state theory with quantum modes and no thermal expansion, times Skodje and Truhlar's tunnelling factor for a parabolic barrier. A prefactor is one saddle's rate divided by exp(−barrier/kT), so it includes the zero-point energy, which the barrier leaves out. Every method's rate has r²SCAN's prefactor, in which any other mode within 15 cm⁻¹ of zero counts as 15. The modes are the whole cell's, at the lower cutoff. Structures and charges are r²SCAN's. In, Ga and Zn count as bonded to O within 2.65, 2.35 and 2.5 Å, and to H within 2.45, 2.2 and 2.25. A bond to O is broken or made if it passes that by 0.15 Å on both sides. Coordinates are in Å from the O, the vacant site, the H or the middle of two H.", "film's_making": "The film is modelled by 8 cubic, periodic and stoichiometric cells of 180 atoms, with no surface and no hydrogen of their own. A learned potential cooled each from a melt, at 10 K/ps from 1,900 to 700 K, at no pressure. r²SCAN relaxed the cells to zero pressure, though a cube keeps a shear stress of about 1 GPa, and aged them: it put a vacancy (neutral, and +2) or a proton at each O, or a hydride beside each metal atom, relaxed, undid that and relaxed again, and kept any form that was over 0.04 eV lower with no O–O or metal–metal bond. A wider search can still find lower ones. A sputtered or ALD film isn't made so, and its structure may differ.", "known_errors": "At 34 sites r²SCAN's search was repeated with twice the effort and another seed. Of their 50 lowest barriers, 37 stayed within 0.05 eV. The rest moved by a median of 24%, and three several-fold, mostly as the defect began in another form. At the full cutoff and with opposite finite differences, 12 hops' r²SCAN prefactors moved by 0.08 of a decade (root mean square; 20%), but the harmonic approximation itself wasn't tested. Converged again in cells eight times as large, in r²SCAN at the lower cutoff, 61 barriers moved by 0.10 eV (root mean square; 12% of their mean), and most where the defect rearranges the film widely. Nine more had saddles whose filled level lay over r²SCAN's conduction edge or within 0.3 eV of it, and at least four of those ionised. Even with their electrons kept at the defect, the nine fell by 25% on average (17% in HSE06 at those structures), and two by over 75%. At the same structures, 31 r²SCAN barriers differed in VASP by 0.05 eV (root mean square; 6%). Against the RPA at the same structures, 36 barriers of defects with H were on average 12% lower in r²SCAN, and 7 to 8% in HSE06 and DD-PBE0, while HISS's scattered by 12%. For 24 of bare vacancies, the root mean square difference was 5% in HSE06 and DD-PBE0, 10% in r²SCAN and 14% in HISS. ", "lab_check": "We found no measurement of single hops in a film, or of H⁻'s, so only H⁺'s long-range diffusion was tested. For H⁺ in crystalline In₂O₃, HSE06's diffusivity at 450 °C was 6 times the measured one, within our bar of 30 times, but its activation energy was 44% (0.21 eV) too high, which misses our bar of 25%. In amorphous InGaZnO₄, HSE06's diffusivity (a geometric mean of eight cells) was off from four measured ones by a factor of 12 (from the logarithms' root mean square), within the bar of 30, being about 12 times too low at 100 °C and 19 times too high at 400. Its activation energy was 54% (0.44 eV) over the slope through those four, which misses the bar of 25%, and the other methods' were 46 to 68% over. The search was widened after the first comparison, in which HSE06 had a factor of 14 and 61%. The four are from one study, by way of a later paper's figure, of films rich in H whose ratio we took to be 1:1:1, and don't lie on one line: deuterium's slope up to 200 °C is 0.89 eV, and H's from 300 °C is 1.29. In crystalline ZnO, where we set no bar as measured slopes disagree, HSE06's diffusivity at 300 °C was about 85 times two measured ones, which traps may lower. Models of films' anneals and transistors' drift that were built on like calculations have missed their tests against measurements.", "cell": {"atoms": "In12 Ga60 O108", "side_Å": 13.06, "film's_density_g/cm³": 5.5}, "site": "cell 4, site 140, an O that was chosen at random, apart from its cell's others", "charges": [{"charge": "+1", "start": {"hydrogen_is": "a hydroxyl", "hydrogen": [{"nearest_O_Å": 0.989, "next_O_Å": 1.76, "between_those_O_Å": 2.72, "nearest_O's_metals": "Ga at 1.96 Å (5 O), In at 2.13 Å (6 O)", "Bader_charge_e": 0.63}]}, "search": "19 relaxations at neighbouring places, 39 NEBs and 47 saddles", "hops": [{"hop": "the proton moves to another O", "saddles_on_the_way": 2, "H_moves_Å": [2.16], "film's_change": {"furthest_move": "O by 1.22 Å", "move_over_0.5_Å": "3 O", "bonds_broken": "1 Ga–O", "bonds_made": "2 Ga–O"}, "saddle": {"its_unstable_mode_moves_most": "O", "hydrogen": [{"nearest_O_Å": 1.069, "next_O_Å": 1.48, "between_those_O_Å": 2.53, "nearest_O's_metals": "Ga at 1.84 Å (4 O), Ga at 1.87 Å (4 O)", "Bader_charge_e": 0.65}], "moving_O's_metals": "Ga at 1.91 Å (5 O), In at 2.11 Å (6 O)", "atoms_within_3.5_Å_of_the_moving_O_xyz": "O 0.00 0.00 0.00; H -0.34 1.00 -1.04; Ga -1.32 0.14 1.37; In 2.05 -0.44 0.18; Ga -0.42 -2.38 -0.25; O -0.86 1.55 -1.80; O -1.58 -1.77 1.03; O 1.24 -2.11 -0.99; O -2.55 1.16 0.34; O -0.44 1.46 2.48; O 2.31 1.35 1.34; Ga -2.63 1.05 -1.47; O 2.08 -1.83 1.97", "imaginary_wavenumber_cm⁻¹": 136}, "end": {"hydrogen_is": "a hydroxyl", "hydrogen": [{"nearest_O_Å": 1.06, "next_O_Å": 1.4, "between_those_O_Å": 2.45, "nearest_O's_metals": "Ga at 1.84 Å (4 O), Ga at 1.86 Å (4 O)", "Bader_charge_e": 0.63}]}, "end_over_the_start_eV": {"r²SCAN": -0.26, "HSE06": -0.21, "DD-PBE0": -0.16, "HISS": -0.02, "HSE06, relaxed": -0.2}, "barrier_eV": {"r²SCAN": 0.41, "HSE06": 0.47, "DD-PBE0": 0.51, "HISS": 0.62, "HSE06, relaxed": 0.47}, "barrier's_range_across_methods": {"eV": 0.2, "percent_of_their_mean": 41}, "zero-point_change_eV": -0.09, "other_saddles_that_slow_it": [{"over_r²SCAN's_highest_eV": {"r²SCAN": -0.05, "HSE06": -0.04, "DD-PBE0": -0.07, "HISS": -0.09}, "imaginary_wavenumber_cm⁻¹": 223, "zero-point_change_eV": -0.05, "prefactor_THz": {"100 °C": 24.0, "250 °C": 22.0, "400 °C": 21.0}}], "rates": {"100 °C": {"prefactor_THz": 26.0, "log10_of_the_rate_per_second": {"r²SCAN": 7.7, "HSE06": 6.9, "DD-PBE0": 6.4, "HISS": 5.1, "HSE06, relaxed": 6.9}, "range_in_decades": 2.7, "H's_rate_over_D's": 1.6}, "250 °C": {"prefactor_THz": 13.0, "log10_of_the_rate_per_second": {"r²SCAN": 9.1, "HSE06": 8.5, "DD-PBE0": 8.1, "HISS": 7.2, "HSE06, relaxed": 8.5}, "range_in_decades": 1.9, "H's_rate_over_D's": 1.4}, "400 °C": {"prefactor_THz": 9.1, "log10_of_the_rate_per_second": {"r²SCAN": 9.8, "HSE06": 9.3, "DD-PBE0": 9.1, "HISS": 8.3, "HSE06, relaxed": 9.3}, "range_in_decades": 1.5, "H's_rate_over_D's": 1.3}}, "notes": ["Its rates, and H's over D's (in r²SCAN), count the other saddle given too, while the barrier and the prefactor beside them are those of r²SCAN's highest alone. A height over it is from single points at both saddles, as the search left them, with spin tested only at a narrow gap. Relaxed HSE06 takes HSE06's."]}, {"hop": "the proton moves to another O", "saddles_on_the_way": 2, "at_the_highest": "H turns on its O", "H_moves_Å": [2.32], "film's_change": {"furthest_move": "O by 1.37 Å", "move_over_0.5_Å": "2 O and 1 Ga", "bonds_broken": "1 Ga–O", "bonds_made": "2 Ga–O"}, "saddle": {"its_unstable_mode_moves_most": "H", "hydrogen": [{"nearest_O_Å": 0.964, "next_O_Å": 2.06, "between_those_O_Å": 2.68, "nearest_O's_metals": "Ga at 1.85 Å (4 O), In at 2.22 Å (6 O)", "Bader_charge_e": 0.54}], "atoms_within_3.5_Å_of_the_moving_H_xyz": "H 0.00 0.00 0.00; O 0.30 0.87 -0.29; O -1.70 -0.83 -0.82; Ga -1.13 1.85 0.36; Ga -0.16 -1.44 -1.66; Ga 1.26 -1.06 2.05; In 2.43 0.75 -0.91; O 2.51 -0.57 0.82; O 1.40 -0.66 -2.27; O -0.12 -2.76 -0.36; Ga -1.64 -2.17 0.71; O 0.66 0.50 2.74; O -2.06 1.10 1.74; O -0.35 -2.02 2.14; O -0.22 3.03 1.42; Ga -1.10 0.73 3.22", "imaginary_wavenumber_cm⁻¹": 271}, "end": {"hydrogen_is": "a hydroxyl", "hydrogen": [{"nearest_O_Å": 0.972, "next_O_Å": 2.36, "between_those_O_Å": 2.82, "nearest_O's_metals": "Ga at 1.95 Å (4 O), Ga at 1.96 Å (4 O)", "Bader_charge_e": 0.58}]}, "end_over_the_start_eV": {"r²SCAN": 0.74, "HSE06": 0.84, "DD-PBE0": 0.86, "HISS": 0.96, "HSE06, relaxed": 0.83}, "barrier_eV": {"r²SCAN": 1.3, "HSE06": 1.41, "DD-PBE0": 1.45, "HISS": 1.6, "HSE06, relaxed": 1.42}, "barrier's_range_across_methods": {"eV": 0.3, "percent_of_their_mean": 21}, "zero-point_change_eV": -0.03, "rates": {"100 °C": {"prefactor_THz": 4.0, "log10_of_the_rate_per_second": {"r²SCAN": -5.0, "HSE06": -6.5, "DD-PBE0": -7.0, "HISS": -9.0, "HSE06, relaxed": -6.5}, "range_in_decades": 4.0, "H's_rate_over_D's": 1.1}, "250 °C": {"prefactor_THz": 3.7, "log10_of_the_rate_per_second": {"r²SCAN": 0.0, "HSE06": -1.0, "DD-PBE0": -1.4, "HISS": -2.9, "HSE06, relaxed": -1.1}, "range_in_decades": 2.9, "H's_rate_over_D's": 1.1}, "400 °C": {"prefactor_THz": 3.7, "log10_of_the_rate_per_second": {"r²SCAN": 2.8, "HSE06": 2.0, "DD-PBE0": 1.7, "HISS": 0.6, "HSE06, relaxed": 2.0}, "range_in_decades": 2.2, "H's_rate_over_D's": 1.1}}}, {"hop": "the proton moves to another O", "saddles_on_the_way": 1, "H_moves_Å": [3.03], "film's_change": {"furthest_move": "O by 1.37 Å", "move_over_0.5_Å": "2 O", "bonds_broken": "2 Ga–O", "bonds_made": "2 Ga–O"}, "saddle": {"its_unstable_mode_moves_most": "H", "hydrogen": [{"nearest_O_Å": 1.155, "next_O_Å": 1.25, "between_those_O_Å": 2.37, "nearest_O's_metals": "Ga at 1.85 Å (4 O), Ga at 1.98 Å (5 O)", "Bader_charge_e": 0.6}], "atoms_within_3.5_Å_of_the_moving_H_xyz": "H 0.00 0.00 0.00; O -0.84 -0.78 -0.18; O 1.00 0.56 0.49; Ga 0.65 -1.78 -0.68; Ga -0.21 1.56 1.39; O -1.30 2.34 0.12; O 2.22 -1.08 -1.27; Ga -1.89 -1.25 -1.78; Ga -1.49 2.07 -1.70; O -1.60 0.42 -2.58; O -1.24 0.81 2.72; In 3.09 0.45 0.11; O 0.51 -3.04 0.66; O -0.27 -2.36 -2.15; Ga -0.78 -2.72 1.98", "imaginary_wavenumber_cm⁻¹": 617}, "end": {"hydrogen_is": "a hydroxyl", "hydrogen": [{"nearest_O_Å": 0.971, "next_O_Å": 1.94, "between_those_O_Å": 2.87, "nearest_O's_metals": "Ga at 1.96 Å (5 O), Ga at 1.98 Å (5 O)", "Bader_charge_e": 0.58}]}, "end_over_the_start_eV": {"r²SCAN": 0.43, "HSE06": 0.5, "DD-PBE0": 0.51, "HISS": 0.55, "HSE06, relaxed": 0.5}, "barrier_eV": {"r²SCAN": 1.31, "HSE06": 1.36, "DD-PBE0": 1.38, "HISS": 1.45, "HSE06, relaxed": 1.36}, "barrier's_range_across_methods": {"eV": 0.14, "percent_of_their_mean": 10}, "zero-point_change_eV": -0.1, "rates": {"100 °C": {"prefactor_THz": 1200.0, "log10_of_the_rate_per_second": {"r²SCAN": -2.6, "HSE06": -3.3, "DD-PBE0": -3.5, "HISS": -4.5, "HSE06, relaxed": -3.3}, "range_in_decades": 1.9, "H's_rate_over_D's": 3.3}, "250 °C": {"prefactor_THz": 510.0, "log10_of_the_rate_per_second": {"r²SCAN": 2.1, "HSE06": 1.6, "DD-PBE0": 1.4, "HISS": 0.8, "HSE06, relaxed": 1.6}, "range_in_decades": 1.4, "H's_rate_over_D's": 2.4}, "400 °C": {"prefactor_THz": 320.0, "log10_of_the_rate_per_second": {"r²SCAN": 4.7, "HSE06": 4.3, "DD-PBE0": 4.2, "HISS": 3.7, "HSE06, relaxed": 4.3}, "range_in_decades": 1.1, "H's_rate_over_D's": 2.0}}}, {"hop": "the proton moves to another O", "saddles_on_the_way": 4, "H_moves_Å": [2.25], "film's_change": {"furthest_move": "O by 1.32 Å", "move_over_0.5_Å": "4 O and 1 Ga", "bonds_broken": "2 Ga–O", "bonds_made": "1 In–O and 4 Ga–O"}, "saddle": {"its_unstable_mode_moves_most": "H", "hydrogen": [{"nearest_O_Å": 1.065, "next_O_Å": 1.44, "between_those_O_Å": 2.35, "nearest_O's_metals": "Ga at 1.84 Å (4 O), Ga at 1.88 Å (4 O)", "Bader_charge_e": 0.64}], "atoms_within_3.5_Å_of_the_moving_H_xyz": "H 0.00 0.00 0.00; O 0.18 -0.99 -0.35; O -0.30 0.70 1.22; Ga -1.35 -1.53 0.59; In 1.69 0.51 1.60; Ga 1.00 -1.90 -1.73; O -2.61 -0.41 1.29; Ga -1.83 1.25 2.12; O 2.74 1.73 0.14; O -2.23 -2.27 -0.85; O -1.66 2.57 -1.45", "imaginary_wavenumber_cm⁻¹": 409}, "end": {"hydrogen_is": "a hydroxyl", "hydrogen": [{"nearest_O_Å": 0.979, "next_O_Å": 2.49, "between_those_O_Å": 3.35, "nearest_O's_metals": "Ga at 1.87 Å (4 O), Ga at 2.18 Å (5 O), In at 2.48 Å (6 O)", "Bader_charge_e": 0.62}]}, "end_over_the_start_eV": {"r²SCAN": 0.71, "HSE06": 0.77, "DD-PBE0": 0.8, "HISS": 0.89, "HSE06, relaxed": 0.78}, "barrier_eV": {"r²SCAN": 1.65, "HSE06": 1.67, "DD-PBE0": 1.69, "HISS": 1.77, "HSE06, relaxed": 1.67}, "barrier's_range_across_methods": {"eV": 0.12, "percent_of_their_mean": 7}, "zero-point_change_eV": -0.08, "rates": {"100 °C": {"prefactor_THz": 56.0, "log10_of_the_rate_per_second": {"r²SCAN": -8.5, "HSE06": -8.8, "DD-PBE0": -9.1, "HISS": -10.2, "HSE06, relaxed": -8.9}, "range_in_decades": 1.6, "H's_rate_over_D's": 2.3}, "250 °C": {"prefactor_THz": 31.0, "log10_of_the_rate_per_second": {"r²SCAN": -2.4, "HSE06": -2.6, "DD-PBE0": -2.8, "HISS": -3.6, "HSE06, relaxed": -2.6}, "range_in_decades": 1.2, "H's_rate_over_D's": 1.8}, "400 °C": {"prefactor_THz": 22.0, "log10_of_the_rate_per_second": {"r²SCAN": 1.0, "HSE06": 0.8, "DD-PBE0": 0.7, "HISS": 0.1, "HSE06, relaxed": 0.8}, "range_in_decades": 0.9, "H's_rate_over_D's": 1.6}}}]}, {"charge": "−1", "start": {"hydrogen_is": "H on metal", "hydrogen": [{"nearest_O_Å": 2.463, "its_metals": "Ga at 1.89 Å (5 O), In at 1.94 Å (6 O)", "Bader_charge_e": -0.46}]}, "search": "42 relaxations at neighbouring places, 24 NEBs and 27 saddles", "ionising": "It can give electrons to the conduction band, as it becomes a hydroxyl. In r²SCAN the lowest such way found has its top 1.33 eV over the start. That is only an upper bound, and has no rate, since the band lies well over its true edge at this k-point.", "hops": [{"hop": "H moves among the metals", "saddles_on_the_way": 1, "H_moves_Å": [2.08], "film's_change": {"furthest_move": "O by 0.96 Å", "move_over_0.5_Å": "2 O", "bonds_broken": "1 Ga–O"}, "saddle": {"its_unstable_mode_moves_most": "H", "hydrogen": [{"nearest_O_Å": 2.361, "its_metals": "In at 2.05 Å (6 O), Ga at 2.15 Å (5 O)", "Bader_charge_e": -0.5}], "atoms_within_3.5_Å_of_the_moving_H_xyz": "H 0.00 0.00 0.00; In 0.69 -1.92 0.26; Ga 1.95 0.89 0.12; O 1.53 -0.27 1.78; O 2.15 -0.69 -0.94; Ga 0.05 0.37 2.72; O -1.36 -2.37 0.96; O -1.76 0.10 2.37; Ga -2.65 -1.12 1.24; O 2.04 1.92 -1.52; O 1.61 2.64 1.06; O -2.45 0.19 -2.34", "imaginary_wavenumber_cm⁻¹": 298}, "end": {"hydrogen_is": "H on metal", "hydrogen": [{"nearest_O_Å": 2.534, "its_metals": "Ga at 1.61 Å (5 O)", "Bader_charge_e": -0.46}]}, "end_over_the_start_eV": {"r²SCAN": -0.07, "HSE06": -0.13, "DD-PBE0": -0.18, "HISS": -0.35, "HSE06, relaxed": -0.13}, "barrier_eV": {"r²SCAN": 0.41, "HSE06": 0.38, "DD-PBE0": 0.36, "HISS": 0.28, "HSE06, relaxed": 0.38}, "barrier's_range_across_methods": {"eV": 0.12, "percent_of_their_mean": 34}, "zero-point_change_eV": -0.02, "rates": {"100 °C": {"prefactor_THz": 23.0, "log10_of_the_rate_per_second": {"r²SCAN": 7.9, "HSE06": 8.2, "DD-PBE0": 8.6, "HISS": 9.5, "HSE06, relaxed": 8.2}, "range_in_decades": 1.7, "H's_rate_over_D's": 1.5}, "250 °C": {"prefactor_THz": 22.0, "log10_of_the_rate_per_second": {"r²SCAN": 9.4, "HSE06": 9.7, "DD-PBE0": 9.9, "HISS": 10.6, "HSE06, relaxed": 9.7}, "range_in_decades": 1.2, "H's_rate_over_D's": 1.3}, "400 °C": {"prefactor_THz": 22.0, "log10_of_the_rate_per_second": {"r²SCAN": 10.3, "HSE06": 10.5, "DD-PBE0": 10.7, "HISS": 11.2, "HSE06, relaxed": 10.5}, "range_in_decades": 0.9, "H's_rate_over_D's": 1.3}}}, {"hop": "from H on metal to a hydroxyl", "saddles_on_the_way": 2, "H_moves_Å": [2.23], "film's_change": {"furthest_move": "Ga by 0.84 Å", "move_over_0.5_Å": "2 Ga and 5 O", "bonds_broken": "1 In–O and 2 Ga–O", "bonds_made": "4 Ga–O"}, "saddle": {"its_unstable_mode_moves_most": "H", "hydrogen": [{"nearest_O_Å": 1.427, "next_O_Å": 2.73, "between_those_O_Å": 2.96, "nearest_O's_metals": "Ga at 1.79 Å (4 O), Ga at 1.86 Å (5 O)", "its_metals": "In at 1.77 Å (4 O)", "Bader_charge_e": 0.05}], "atoms_within_3.5_Å_of_the_moving_H_xyz": "H 0.00 0.00 0.00; O -0.80 -1.05 -0.54; In 0.97 0.32 1.44; Ga 0.23 -2.04 -1.62; Ga -1.98 -1.58 0.80; O -1.32 -0.55 2.33; O 2.46 1.95 -0.12; O 1.18 1.74 -2.43; O 1.15 -1.11 -2.95; O 1.57 -2.91 -0.67; O 3.09 -0.26 1.48; O 1.17 -1.07 3.08; O -2.22 2.45 -1.14", "imaginary_wavenumber_cm⁻¹": 849}, "end": {"hydrogen_is": "a hydroxyl", "hydrogen": [{"nearest_O_Å": 1.009, "next_O_Å": 2.81, "between_those_O_Å": 2.99, "nearest_O's_metals": "Ga at 1.85 Å (4 O), Ga at 1.97 Å (5 O)", "Bader_charge_e": 0.49}], "trapped_electrons": {"of_the_highest_filled_level": "In with 4 O has 28% (and gains 0.94 e)"}}, "end_over_the_start_eV": {"r²SCAN": 1.25, "HSE06": 1.22, "DD-PBE0": 1.27, "HISS": 1.35}, "barrier_eV": {"r²SCAN": 1.58, "HSE06": 1.55, "DD-PBE0": 1.56, "HISS": 1.57, "HSE06, relaxed": 1.54}, "barrier's_range_across_methods": {"eV": 0.04, "percent_of_their_mean": 3}, "zero-point_change_eV": -0.04, "rates": {"100 °C": {"prefactor_THz": 610.0, "log10_of_the_rate_per_second": {"r²SCAN": -6.6, "HSE06": -6.1, "DD-PBE0": -6.3, "HISS": -6.4, "HSE06, relaxed": -6.1}, "range_in_decades": 0.5, "H's_rate_over_D's": 2.0}, "250 °C": {"prefactor_THz": 470.0, "log10_of_the_rate_per_second": {"r²SCAN": -0.6, "HSE06": -0.2, "DD-PBE0": -0.4, "HISS": -0.4, "HSE06, relaxed": -0.2}, "range_in_decades": 0.4, "H's_rate_over_D's": 1.6}, "400 °C": {"prefactor_THz": 420.0, "log10_of_the_rate_per_second": {"r²SCAN": 2.8, "HSE06": 3.1, "DD-PBE0": 3.0, "HISS": 2.9, "HSE06, relaxed": 3.1}, "range_in_decades": 0.3, "H's_rate_over_D's": 1.5}}, "notes": ["At the end, in r²SCAN, the highest filled level lies over the conduction edge or within 0.3 eV of it, so in a larger cell the band may take its electrons.", "At the end, relaxing in HSE06 led to another structure, with a move of 0.6 Å, so that has no value."]}]}], "note_on_the_runs": "A run of rough relaxations has up to four, with the time of all and the steps of the longest.", "run_times": ["rough r²SCAN relaxations of a search, in our DFT code, 17 runs (181 atoms): 320 to 1,940 s each on 4 vCPUs (AMD EPYC, Intel Xeon).", "rough r²SCAN bands, with their saddles and descents, in our DFT code, 34 runs (181 atoms): 256 to 9,916 s each on 8 vCPUs (AMD EPYC, Intel Xeon).", "rough r²SCAN bands, with their saddles and descents, in our DFT code, 29 runs (181 atoms): 186 to 3,762 s each on 4 vCPUs (AMD EPYC, Intel Xeon).", "r²SCAN saddle search and single point, in our DFT code, 7 runs (181 atoms): 281 to 1,079 s each on 8 vCPUs (AMD EPYC, Intel Xeon).", "single points in HSE06, DD-PBE0, HISS, with the search for lower states, in our DFT code, 12 runs (181 atoms): 43 to 105 s each on one H100.", "HSE06 saddle search and single point, in our DFT code, 6 runs (181 atoms): 30 to 37 s each on one H100.", "r²SCAN relaxation and single point, in our DFT code, 6 runs (181 atoms): 295 to 704 s each on 8 vCPUs (Intel Xeon).", "HSE06 relaxation and single point, in our DFT code, 6 runs (181 atoms): 25 to 36 s each on one H100.", "the whole cell's rough r²SCAN force constants, by finite differences, in our DFT code, 9 runs (181 atoms): 201 to 249 s each on one H100.", "single points in r²SCAN, HSE06, DD-PBE0, HISS, with the search for lower states, in our DFT code, 2 runs (181 atoms): 41 to 46 s each on one H100."]}